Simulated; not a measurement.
{"formula": "Bi2In4S9", "space_group": "P-3c1", "property": "point defect", "of": {"defect": "F on S's site", "site": ["S", "12g", 0.0343, 0.3829, 0.919]}, "method": {"name": "r²SCAN supercell at one k-point, searched from several starting structures in PBEsol, corrected for its size, and set against HSE06's band edges", "program": "VASP 6.6.1, with our DFT code for the band edges and the permittivity, and pydefect 0.10.1 for the correction"}, "notes": ["The remaining notes are on the crystal's structure and ground state.", "Without spin–orbit coupling, the gap in r²SCAN of a compound of Pb, Bi or Po can be far wider than the real one, as it is in PbTe and Bi₂Te₃.", "With spin–orbit coupling a gap in r²SCAN is usually too narrow, so it needn't be nearer the real one than the gap without."], "caution": "Some of these results are doubtful; see the notes after them.", "values": {"host_band_gap_eV": 1.95, "stable_charges": [1, -1], "further_charges_may_be_stable": true, "transition_levels": [{"charges": "+1/-1", "above_valence_band_eV": 1.84, "below_conduction_band_eV": 0.11}], "formation_energy_with_fermi_level_at_valence_band_top_eV": {"+1": -0.9, "-1": 2.79}, "formation_energy_with_fermi_level_in_mid_gap_eV": 0.08, "growth_for_these_energies": {"favours_the_defect": "most", "chemical_potentials_from_elements_at_0_K_eV": {"F": -3.48, "S": -0.73}, "in_equilibrium_with": ["the phases into which the crystal would decompose, in its place", "elemental Bi", "solid In₂S₃ from the Materials Project", "solid BiInS₃ (structure by analogy)", "solid BiF₃ from the Materials Project"]}}, "structure": {"cell": {"a": 6.765, "c": 18.208}, "sites": [["Bi", "4c", 0, 0, 0.146], ["In", "4d", "1/3", "2/3", 0.0199], ["In", "4d", "1/3", "2/3", 0.3154], ["S", "6f", 0.32, 0, 0.25], ["S", "12g", 0.0343, 0.3829, 0.919]], "relaxed_in": "r²SCAN", "starting_structure": "a calculated one from the Alexandria database"}, "ground_state": {"method": "r²SCAN", "program": "our DFT code", "energy_above_hull_meV_per_atom": 54, "magnetic_order": "none"}, "notes_on_the_results": {"notes": ["Charges from +1 to −1 were calculated, in a supercell of 90 atoms whose images lie 11.7 Å apart. There, at one mean-value k-point, away from Γ, VASP relaxed 13 defect structures with PBEsol, and then, with r²SCAN, the best at each charge that the defect held. A relaxation stops, often at its first step in the second functional, once it is predicted to gain under 4 meV more in the first or 8 meV in the second, and that gain is counted. One that runs out of steps may have up to 50 meV left. The size correction (after Kumagai and Oba) uses a static permittivity of 25 to 29 by axis. Of two sites it is on the one that is lowest at a charge of +1, by 0.32 eV in PBEsol. Its other charges were started only there, and on another site its levels may differ.", "Aligned by the mean electrostatic potential, HSE06's valence-band top lies 0.26 eV below r²SCAN's, and its conduction-band bottom 0.10 eV above r²SCAN's, whose gap is 1.59 eV with the supercell's settings. These values leave out spin–orbit coupling, which narrows the ground state's gap by 0.22 eV. Unless it is said below, a deep level stays put while those edges move, so its depth changes by that edge's shift.", "The level (+1/−1) takes more than one electron at once, but there the charge 0 lies 0.04 eV higher with its electron self-trapped (and its self-interaction taken out), so near that a negative U isn't shown.", "At a charge of +1, it has 1 In at 2.18 Å and 1 Bi at 2.54 Å, where S had 3 In at 2.59 to 2.73 Å and 1 Bi at 2.75 Å (of which 2 In are now 3.13 to 3.35 Å away), and lies 0.5 Å off the site. At a charge of −1, it has 1 In at 2.12 Å and 1 Bi at 2.42 Å, where S had 3 In at 2.59 to 2.73 Å and 1 Bi at 2.75 Å (of which 2 In are now 3.15 to 3.26 Å away), and lies 0.7 Å off the site, and one Bi atom has moved 0.8 Å towards the defect's site.", "These energies put the crystal 54 meV per atom above its competing phases of other formulas, so it is taken as level with them, which narrows the chemical potentials' range or fixes them.", "At a charge of −1 the extra electrons spread widely from each of the search's usual starting structures that settled in PBEsol, whose conduction band lies too low. So four distorted starting structures were relaxed again at a k-point where that band lies 0.21 eV higher. The lowest structure that kept those electrons localised was relaxed in r²SCAN at the usual k-point, and kept them there too.", "These further numbers aren't settled. The distortion that traps the electron costs 0.31 eV, so that its light would peak at 1.58 eV.", "With the Fermi level at the valence-band top, the formation energy is 0.98 eV at a charge of 0. By these runs that charge is never stable.", "F₂ is taken as no richer than at 1000 K and 1 bar, and all else is at 0 K. With the Fermi level less than 0.90 eV above the valence-band top its energy is below zero, so it would form until it had pushed the Fermi level back. No growth is in equilibrium with so unstable a crystal. Its own atoms' chemical potentials are on average 0.05 eV higher than those that are used, and one element's may be many times that, which would shift the formation energies, but not the levels.", "The level (+1/−1) lies so near the conduction-band bottom that the charge −1 may not be stable. Only the nearest neighbours are listed, so longer bonds may be left out.", "The remaining notes are on the crystal's structure and ground state.", "Another structure of this formula, a measured one (COD 2107395) in space group P2_1/m, lies 48 meV per atom below the crystal.", "The ground state's band edges weren't searched for again with spin–orbit coupling, so its gap with that may be too wide."], "on_the_method": {"known_error": "Twenty donors' levels were 0.15 eV from measured ones on average, but the seven deeper than 0.1 eV were 0.4 off and the worst 1.4; formation energies were 0.5 eV off for Schottky and Frenkel pairs, nearly all in halides, and a like calculation of neutral oxygen vacancies was 0.8 eV off."}}, "run_times": {"this_property": ["Our DFT code, r²SCAN single point (30 atoms, 36 k-points): 20 s on 4 vCPUs (AMD EPYC).", "Our DFT code, HSE06 single point with band energies (30 atoms, 36 k-points, bands at 2 k-points): 3.6 min on 32 vCPUs (AMD EPYC).", "Our DFT code, r²SCAN single point with band energies (30 atoms, 36 k-points, bands at 4 k-points): 18 s on 16 vCPUs (AMD EPYC).", "Our DFT code, r²SCAN DFPT Γ-point phonons, permittivity and Born charges with their ground state (30 atoms, 36 k-points, further k-points of its own for the field's response): 2.3 min on 16 vCPUs (AMD EPYC).", "pydefect, finite-size charge corrections, 22 runs: 2 to 5 s each on 4 vCPUs (AMD EPYC), summing to 66 s.", "Its runs, timed or not, include those on the perfect crystal, and any on an element, but not those behind its hull of competing phases."]}}